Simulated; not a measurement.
{"formula": "Na2CrSnBr6", "space_group": "P1", "property": "refractive index and optical absorption", "method": {"name": "r²SCAN+U+rVV10 by independent particles, moved to HSE06's gap, without excitons, local fields, phonons or spin–orbit coupling", "program": "dft", "known_error": "We have no test on magnets, and in our tests on 54 other crystals with direct gaps over 1.2 eV, it missed the refractive index measured below the gap by 3% on average."}, "notes": ["The onsets share the error of HSE06's gap. In our tests on 44 magnetic insulators of 3d metals, HSE06 missed the measured gap, mostly an edge of absorption, by 0.7 eV on average, and was usually too wide.", "The remaining notes are on the crystal's structure and ground state.", "In our tests on five chlorides and bromides, the gap in r²SCAN with a U was up to 1.5 eV too narrow.", "r²SCAN+U+rVV10 can choose the wrong magnetic order, or give one to a crystal that really has none.", "With a U, an order of the d orbitals can distort a crystal far more than it really does."], "caution": "Some of these results are doubtful; see the notes after them.", "structure": {"cell": {"a": 7.059, "b": 7.149, "c": 7.578, "alpha": 62.68, "beta": 89.89, "gamma": 62.63}, "sites": [["Na", "1a", 0, 0, 0], ["Na", "1a", 0.4963, 0.004, 0.4775], ["Cr", "1a", 0.695, 0.6065, 0.062], ["Sn", "1a", 0.1941, 0.601, 0.5744], ["Br", "1a", 0.072, 0.1282, 0.2929], ["Br", "1a", 0.3023, 0.1044, 0.791], ["Br", "1a", 0.4355, 0.4946, 0.2707], ["Br", "1a", 0.602, 0.4872, 0.8123], ["Br", "1a", 0.7835, 0.7593, 0.2821], ["Br", "1a", 0.8998, 0.7794, 0.8085]], "relaxed_in": "r²SCAN+U+rVV10 (U = 1 eV on Cr)", "starting_structure": "a calculated one from the Alexandria database"}, "values": {"refractive_index_at_long_wavelengths": 1.98, "electronic_permittivity": 3.9, "refractive_index_at_589_nm": 2.07, "refractive_index_at_589_nm_by_polarisation": {"at 57° from c": 2.06, "at 27° from a": 2.08, "at 35° from c": 2.08}, "birefringence_at_long_wavelengths": 0.017, "birefringence_at_589_nm": 0.022, "abbe_number": null, "onset_of_direct_absorption_at_1_per_μm_eV": 2.38, "onset_above_band_gap_eV": 0.08, "onset_of_direct_absorption_at_10_per_μm_eV": 3.39, "direct_absorption_at_589_nm_per_μm": 0, "efficiency_of_an_ideal_solar_cell_0.5_μm_thick_by_direct_absorption_percent": 9.1}, "ground_state": {"method": "r²SCAN+U+rVV10", "program": "dft", "energy_above_hull_meV_per_atom": 55, "magnetic_order": "antiferromagnetic", "kind_of_order_is_decided_in_this_method": false}, "notes_on_the_results": {"notes": ["Every transition is moved up by 1.29 eV, which makes the least direct gap 2.29 eV, as in HSE06. That is also its band gap.", "The transition across r²SCAN+U+rVV10's least direct gap is forbidden or nearly so: its Kane energy 2|p|²/m is under 0.01 eV. The first transition at that point whose mean Kane energy is 1 eV or more lies 2.50 eV higher.", "Some polarisation reaches 1 per μm at 2.32 eV, but from 2.74 to 3.20 eV none does, and only at 3.97 eV do they all. The first polarisation lies at 4° from a and the last at 41° from b, 74° apart. In between, the strongest absorption falls back to 0.00 per μm, at 2.87 eV.", "Up to 9 eV, the mean ε₂, smoothed by 0.1 eV, has peaks of 0.36 at 2.6 eV, 1.0 at 3.4 eV, 3.9 at 5.0 eV and 4.3 at 6.6 eV.", "The mean index rises by 0.0774 from 656 to 486 nm, for an Abbe number of 13.9, which doesn't count, since the crystal absorbs at or near those wavelengths.", "Sunlight (AM1.5G) offers 9.1 mA/cm² above the band gap of 2.29 eV, of which a film 500 nm thick on a mirror, with no reflection at its front, absorbs 5.0. With only the radiative loss of a perfect absorber with that gap, a film's efficiency would be 9.1%. That is as uncertain as the absorption near the edge.", "The shift exceeds the gap that it corrects, so the strength of the absorption near the edge is uncertain. Where that absorption is strong, the index is uncertain too, even at long wavelengths. In a magnet one shift for all transitions is crude, and those within an ion's own shell, which colour many such crystals, are missing.", "A weaker band lies below the main absorption, and the onset at 1 per μm may be either's.", "The remaining notes are on the crystal's structure and ground state.", "The crystal's relaxation began in space group R3 with 10 atoms in the primitive cell, and didn't keep that symmetry.", "The magnetic order is undecided, since the lowest states are too close to rank with confidence. The spins lie 7.1 Å or more apart and hardly couple, so they would be paramagnetic at all but the lowest temperatures.", "The gap depends on the order: in r²SCAN+U+rVV10 and on the same k-points, another state, with a net moment of 4.0 μB per formula unit, has a gap that is 0.43 eV narrower."]}, "run_times": {"this_property": ["HSE06 single point with band energies (20 atoms, 18 k-points, bands at 6 k-points, spin-polarised): 55 s on 32 vCPUs (Intel Xeon).", "r²SCAN+U+rVV10 single point with independent-particle optics (20 atoms, 72 k-points, 36-point k-mesh for the optics, 201 bands, k·p interpolation between the k-points, spin-polarised): 3.2 min on 16 vCPUs (Intel Xeon).", "r²SCAN+U+rVV10 single point with independent-particle optics (20 atoms, 72 k-points, 1 k-point for the optics, 42 empty bands, spin-polarised): 3.3 min on 16 vCPUs (Intel Xeon).", "Together these used 2.2 vCPU-hours."]}}